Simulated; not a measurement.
{"formula": "Gd", "space_group": "P6_3/mmc", "property": "the elastic constants, and the bulk, shear and Young's moduli", "method": {"name": "small strains, starting from the crystal as relaxed in PBE", "program": "our DFT code", "run_in": "PBE", "as_run": ["Our DFT code strained the relaxed crystal, in PBE."], "in_general": "The cell is strained slightly along each independent direction, its atoms are relaxed, and the elastic constants are read from the stresses, in the ground state's own method and magnetic order. The moduli are Hill's means for a dense polycrystal at 0 K. They say how a perfect crystal gives at first, and nothing of when it yields or breaks. Our DFT code, VASP or ABINIT gives the forces and stresses, and our own scripts fit the constants to them. Outside our DFT code they also relax the atoms, and they correct VASP's stress for its cutoff."}, "notes": ["Our DFT code strained the relaxed crystal, in PBE."], "structure": {"cell": {"a": 3.618, "c": 5.802}, "sites": [["Gd", "2c", "1/3", "2/3", 0.25]], "relaxed_in": "PBE", "starting_structure": "a measured one from the Crystallography Open Database"}, "values": {"bulk_modulus_in_GPa": 34, "shear_modulus_in_GPa": 22, "Young's_modulus_in_GPa": 55}, "notes_on_the_results": {"notes": ["Elastic constants in GPa (atoms relaxed under strains of about 2%, x along a and y in the plane of a and b): C₁₁ = 67.6, C₁₂ = 22.1, C₁₃ = 14.8, C₃₃ = 69.6, C₄₄ = 19.6.", "A polycrystal, by Hill's mean: bulk modulus 34.2 GPa, shear modulus 22.4 GPa, Young's modulus 55.1 GPa, Poisson's ratio 0.23."]}, "run_times": {"this_calculation": ["Our DFT code, PBE relaxation in a fixed cell for the elastic constants, 5 runs (2 atoms, 7,406 k-points, spin-polarised): from 14 s (1 step) to 4.8 min (3 steps) on 16 vCPUs, summing to 9.8 min."]}}